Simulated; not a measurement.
{"formula": "CaRh3B2", "space_group": "P6/mmm", "property": "vacancy", "of": {"defect": "Ca vacancy", "charge": 0}, "method": {"name": "r²SCAN supercell, relaxed in a fixed cell", "program": "dft", "known_error": "In 25 pure metals the vacancy's energy was 0.3 eV from the measured one on average and up to 1.1 eV off; no alloy or metallic compound was checked, and of magnetic compounds only two oxides, whose O vacancies were 0.3 and 0.9 eV too high."}, "notes": ["It is in a supercell of 54 atoms that repeats every 9.6 Å.", "In the compound the chemical potential of Ca is at most its element's, and wherever it is lower, the vacancy costs less by as much."], "structure": {"cell": {"a": 5.56, "c": 2.914}, "sites": [["Ca", "1a", 0, 0, 0], ["Rh", "3g", 0.5, 0, 0.5], ["B", "2c", "1/3", "2/3", 0]], "relaxed_in": "r²SCAN", "starting_structure": "a measured one from the Crystallography Open Database"}, "values": {"formation_energy_with_its_atom_put_in_its_element_eV": 1.83, "the_same_with_no_atom_moved_eV": 2.75, "element_as": "fcc Ca (space group Fm-3m)", "change_of_net_moment_muB": 0.0}, "ground_state": {"method": "r²SCAN", "program": "dft", "energy_above_hull_meV_per_atom": 0, "magnetic_order": "none"}, "notes_on_the_results": {"notes": ["Relaxing moves the nearest atoms: 2 Ca by 0.54 Å inwards; 12 Rh by 0.03 Å outwards; 6 B by under 0.01 Å.", "A learned potential (PET-OMat) gave DFT its first guess, and found no other low minimum by pushing the atoms around this vacancy. From the undistorted crystal, DFT reached the same energy."]}, "run_times": {"this_property": ["The learned potential PET-OMat, relaxations of a supercell with a vacancy (53 atoms, 1 defect position): 37 s on 16 vCPUs (AMD EPYC).", "r²SCAN relaxation in a fixed cell, 3 runs (25 k-points): from 13 s (54 atoms, 5 steps) to 35 s (53 atoms, 8 steps) on 16 vCPUs, summing to 69 s.", "r²SCAN single point, 6 runs: from 12 s (6 atoms, 1,944 k-points) to 28 s (53 atoms, 6×6×6 k-mesh) on 16 vCPUs, summing to 2.2 min.", "r²SCAN single point, 2 runs: 13 s (6 atoms, 225 k-points) and 48 s (53 atoms, 25 k-points) on 4 vCPUs (Intel Xeon).", "Together these used 67 vCPU-minutes.", "Its runs, timed or not, include those on the perfect crystal, but not any shared ones behind its element's energy."]}}